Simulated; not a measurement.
{"material": "amorphous SiO₂/largely crystalline HfO₂ with an oxide layer of Pm, at 10.9×10¹⁴ cations/cm²", "family": "thinner and thicker dipole layers between amorphous silica and largely crystalline hafnia", "design": {"dopant": "Pm", "codopant": null, "share": 50, "cations": 12}, "added_cations_1e14_per_cm2": {"Pm": 10.88}, "method": "Learned potentials made this structure. NEP89 quenched the two films, and PET-MAD relaxed them, and then, with every mass set to 25 u, melted the middle of the stack at 5000 K, held it at 3200 K for 4.5 ps, cooled it to 1400 K in 9 ps and then to 100 K, and relaxed it. r²SCAN in our DFT code at 500 eV (PAW, Γ point, dipole correction) then relaxed it for up to 12 steps, towards 0.12 eV/Å. Atoms tagged 0 stayed where the potentials put them, and those tagged 2 moved as one body. The undoped stacks' and crystalline oxides' values were calculated beforehand in our DFT code, with the same PAW files. A threshold shift is the vacuum step of a blank, which is the same stack with a layer of HfO₂, less this stack's. The learned potential is poor for open 4f shells, so it melted La in place of Pm, and only the DFT relaxation tells the two apart. There Pm is trivalent, with its 4f electrons held in the core, so their levels are left out of the gap. The blank's layer has as many cations as this one. What HSE06 adds to the blank is taken from a blank with eight. No cell was tested for whether bonds still join the silica to the hafnia.", "check_against_measurements": "At this dose the method failed its check. With La, Al and Y, mean shifts from the blank were 0.37 V off, where predicting no shift gives 0.29, though the three came out in the measured order. From the stack with no layer, which wasn't the check's zero, they were 0.20 V off. The measured values were interpolated or scaled from other doses, and the other elements and quantities are unchecked at this one. No measured shift was compared for Pm.", "limits": "There is no silicon channel, gate metal or fixed charge, and the layer was put at the interface by hand. The potentials have no explicit long-range electrostatics. PET-MAD's energies favour large dipoles more than r²SCAN's do, so it probably exaggerates differences between layers. The slab's free faces can set its gap. The melt's height is fixed by an assumed volume for each oxide, which the added thickness mostly repeats.", "note": "This is one small glass. Its step scatters from glass to glass by 0.6 to 1.2 V, depending on the layer, so only the mean of many is a prediction. A state's shares are as our DFT code divides it among the atoms, and another division would give other shares.", "caution": "Some of these results are doubtful; see the notes after them.", "zero_of_the_shifts": "The blank only adds HfO₂ to HfO₂, which should shift nothing, yet its vacuum step lies 0.41 ± 0.05 V from that of the stack with no layer, for an unknown cause. So the zero of these shifts is unsure by about that much, and those from the blank were mostly more negative than the measured ones.", "threshold_shift_of_all_cells_V": {"mean": -0.833, "standard_error": 0.078, "cells": 128, "mean_from_the_stack_with_no_layer": -0.423}, "r2SCAN": {"vacuum_step_hafnia_less_silica_eV": -0.07, "slab_gap_eV": 3.965, "highest_filled_state_shares": {"O": 0.95, "Si": 0.0, "Hf": 0.05, "Pm": 0.0}, "lowest_empty_state_shares": {"O": 0.58, "Si": 0.09, "Hf": 0.04, "Pm": 0.29}, "threshold_shift_V": -1.813, "largest_force_left_eV_per_angstrom": 0.39, "dopants": {"Pm": {"effective_coordination_number": 5.62, "oxygen_bond_angstrom": 2.382, "share_of_its_oxygens_on_Si": 0.45, "share_of_its_oxygens_on_Hf": 0.48}}, "Si_O_Si_bridges": 40, "oxygens_on_one_Si": 16, "O_O_bonds": 0}, "structure_from_the_learned_potentials": {"cell_angstrom": [10.5, 10.5, 31.0], "elements": "O O O Si O O O Si Si Si O O O O Si O O O O O O O O O O Si Si O O O Si Si O Si O O Si O O O Si Si Si O Si O O Si O O O O O O O O Si O Si O O Si Si O Si O Si Si O Si O O O Hf O O Hf O O Hf O O O Hf O O Hf Hf Hf O O Hf Hf O O O Hf Hf O O O O O O O Hf O Hf Hf Hf O O O O O O O Hf O O Hf O O Hf O Hf O O O Hf Hf O Hf O O O O O O O O Hf Hf O Pm O O Pm O Pm Pm Pm O O O O O O Pm Pm O O O O Pm O O O O Pm Pm Pm O Pm", "tags": "100111011010110110000010100110101110001000001010011100100010110000110111221221111112122221112211212222122111121212221111221121111111212112222121111111111111111111111111111111", "positions_angstrom": [[7.174, 9.835, 9.895], [8.244, 7.063, 5.187], [1.873, 1.411, 7.006], [9.014, 6.66, 15.938], [1.274, 5.226, 11.75], [2.67, 6.389, 10.1], [1.326, 9.439, 7.275], [0.557, 8.041, 17.487], [10.138, 2.747, 9.624], [7.905, 9.722, 8.482], [2.329, 1.606, 14.889], [9.821, 8.393, 6.465], [5.601, 10.211, 11.702], [2.378, 3.011, 12.633], [4.308, 3.884, 6.395], [0.668, 3.684, 14.559], [5.81, 3.261, 10.042], [9.495, 9.501, 8.812], [7.973, 9.884, 5.272], [5.726, 4.216, 5.672], [7.394, 2.097, 5.539], [3.8, 10.243, 7.5], [6.97, 7.917, 11.975], [7.485, 3.846, 7.589], [7.47, 5.787, 9.502], [7.238, 3.66, 5.976], [0.405, 1.994, 6.756], [1.093, 3.002, 10.264], [3.525, 6.331, 12.664], [1.698, 5.361, 7.742], [4.422, 0.025, 12.796], [2.68, 9.256, 8.123], [3.435, 3.991, 10.486], [1.896, 9.547, 11.229], [9.403, 1.733, 10.675], [7.784, 0.582, 7.602], [1.443, 4.853, 6.212], [3.001, 4.612, 5.701], [9.383, 5.24, 16.628], [8.394, 4.509, 5.197], [8.338, 4.94, 8.447], [3.43, 1.327, 7.396], [1.965, 6.646, 8.681], [0.536, 7.417, 8.738], [6.247, 8.906, 10.923], [4.382, 4.26, 7.999], [9.336, 4.142, 9.535], [0.031, 8.687, 7.868], [7.431, 8.528, 7.444], [2.357, 9.589, 9.685], [0.248, 1.577, 13.13], [4.481, 9.426, 13.974], [0.649, 3.451, 6.119], [0.347, 5.81, 5.408], [5.129, 8.124, 10.122], [4.195, 2.248, 6.308], [9.213, 5.822, 5.723], [9.158, 5.789, 7.35], [1.461, 2.448, 13.875], [9.852, 1.128, 5.875], [1.5, 3.919, 18.387], [2.03, 3.813, 11.295], [8.248, 0.815, 6.048], [3.086, 7.684, 8.063], [8.273, 8.459, 6.029], [10.147, 2.132, 8.151], [2.295, 6.552, 11.694], [4.394, 3.304, 9.335], [3.798, 1.894, 8.868], [9.929, 0.781, 11.958], [1.641, 8.035, 11.836], [2.961, 10.417, 12.078], [9.109, 1.147, 23.537], [5.186, 9.984, 24.238], [4.834, 6.458, 21.553], [3.912, 2.841, 25.435], [5.385, 6.304, 23.925], [7.976, 1.956, 21.22], [9.428, 7.957, 23.073], [4.17, 4.461, 21.213], [7.494, 9.917, 20.551], [10.068, 5.13, 21.049], [5.394, 6.312, 15.126], [2.805, 7.867, 25.182], [10.033, 8.902, 18.396], [1.017, 4.517, 23.742], [5.279, 2.771, 23.895], [7.739, 1.104, 25.073], [0.348, 6.514, 23.725], [10.135, 9.964, 21.499], [9.819, 2.542, 16.671], [6.121, 0.902, 21.191], [2.565, 4.52, 25.045], [3.366, 9.822, 25.63], [8.86, 3.95, 23.22], [7.061, 7.108, 22.826], [10.447, 2.715, 24.002], [2.322, 0.976, 21.404], [5.984, 8.253, 24.727], [6.834, 6.092, 25.423], [3.771, 4.424, 23.4], [6.3, 4.49, 23.518], [2.192, 5.436, 16.384], [8.699, 9.626, 25.036], [1.111, 8.462, 24.272], [0.981, 3.685, 20.391], [7.138, 3.223, 15.649], [3.824, 8.926, 18.242], [8.412, 3.953, 21.171], [7.96, 7.726, 24.597], [4.699, 2.703, 16.991], [9.108, 2.774, 25.555], [5.491, 8.385, 19.346], [1.434, 2.85, 25.607], [1.536, 6.276, 25.486], [1.089, 0.858, 24.067], [5.523, 9.581, 22.186], [6.549, 8.168, 21.132], [3.554, 0.44, 17.987], [1.317, 7.002, 22.051], [10.196, 9.954, 23.474], [3.839, 7.894, 23.524], [2.358, 9.568, 21.804], [9.541, 0.955, 20.248], [6.123, 0.161, 25.813], [2.616, 5.756, 18.49], [5.359, 2.847, 21.748], [0.743, 2.445, 22.046], [4.95, 9.03, 16.583], [3.024, 7.761, 21.571], [0.53, 4.106, 16.553], [7.229, 4.519, 19.695], [7.871, 4.418, 24.92], [2.959, 2.864, 20.588], [6.402, 1.043, 23.509], [2.795, 7.75, 19.6], [7.409, 10.293, 15.672], [6.633, 2.857, 25.403], [9.264, 6.15, 24.933], [3.789, 1.045, 23.559], [3.99, 6.132, 25.444], [4.212, 2.156, 18.867], [2.664, 1.241, 25.206], [4.148, 0.685, 20.526], [5.422, 5.969, 10.678], [9.611, 3.046, 19.735], [4.085, 6.807, 17.599], [8.683, 1.688, 14.827], [2.365, 5.277, 20.565], [6.2, 6.164, 18.36], [7.585, 9.463, 17.987], [4.322, 0.787, 15.793], [4.961, 1.491, 13.297], [6.402, 5.066, 12.553], [8.696, 0.818, 18.489], [8.572, 6.556, 14.377], [1.061, 1.177, 19.884], [4.442, 4.53, 19.164], [6.9, 1.846, 11.538], [8.561, 5.309, 12.401], [2.032, 8.599, 17.059], [7.83, 7.278, 19.835], [7.74, 7.343, 16.709], [6.087, 1.612, 19.183], [10.081, 7.557, 20.463], [10.323, 7.645, 16.059], [0.736, 6.67, 18.395], [0.441, 10.217, 11.326], [8.166, 3.132, 12.908], [7.783, 2.888, 17.939], [6.683, 8.332, 14.534], [5.515, 4.154, 14.513], [8.565, 0.301, 12.622], [3.328, 7.2, 15.311]]}, "structure_after_r2SCAN": {"cell_angstrom": [10.5, 10.5, 31.0], "elements": "O O O Si O O O Si Si Si O O O O Si O O O O O O O O O O Si Si O O O Si Si O Si O O Si O O O Si Si Si O Si O O Si O O O O O O O O Si O Si O O Si Si O Si O Si Si O Si O O O Hf O O Hf O O Hf O O O Hf O O Hf Hf Hf O O Hf Hf O O O Hf Hf O O O O O O O Hf O Hf Hf Hf O O O O O O O Hf O O Hf O O Hf O Hf O O O Hf Hf O Hf O O O O O O O O Hf Hf O Pm O O Pm O Pm Pm Pm O O O O O O Pm Pm O O O O Pm O O O O Pm Pm Pm O Pm", "tags": "100111011010110110000010100110101110001000001010011100100010110000110111221221111112122221112211212222122111121212221111221121111111212112222121111111111111111111111111111111", "positions_angstrom": [[7.175, 9.831, 9.874], [8.244, 7.063, 5.187], [1.873, 1.411, 7.006], [8.951, 7.058, 15.458], [1.35, 5.188, 11.773], [2.671, 6.408, 10.106], [1.326, 9.439, 7.275], [0.405, 8.573, 16.927], [10.16, 2.777, 9.612], [7.905, 9.722, 8.482], [2.719, 1.138, 14.39], [9.821, 8.393, 6.465], [5.378, 10.38, 11.335], [2.436, 2.812, 12.391], [4.308, 3.884, 6.395], [1.374, 3.509, 14.594], [5.877, 3.22, 9.957], [9.495, 9.501, 8.812], [7.973, 9.884, 5.272], [5.726, 4.216, 5.672], [7.394, 2.097, 5.539], [3.8, 10.243, 7.5], [6.668, 8.005, 11.872], [7.485, 3.846, 7.589], [7.463, 5.763, 9.547], [7.238, 3.66, 5.976], [0.405, 1.994, 6.756], [1.152, 3.109, 10.099], [3.566, 6.365, 12.653], [1.698, 5.361, 7.742], [4.315, 0.193, 12.567], [2.68, 9.256, 8.123], [3.514, 4.061, 10.446], [1.793, 9.558, 11.204], [9.475, 1.767, 10.673], [7.784, 0.582, 7.602], [1.443, 4.853, 6.212], [3.001, 4.612, 5.701], [9.376, 5.642, 16.078], [8.394, 4.509, 5.197], [8.338, 4.94, 8.447], [3.43, 1.327, 7.396], [1.965, 6.646, 8.681], [0.536, 7.417, 8.738], [6.048, 8.996, 10.753], [4.382, 4.26, 7.999], [9.347, 4.168, 9.515], [0.031, 8.687, 7.868], [7.431, 8.528, 7.444], [2.242, 9.566, 9.658], [0.246, 1.566, 13.17], [4.528, 9.491, 13.607], [0.649, 3.451, 6.119], [0.347, 5.81, 5.408], [5.059, 8.149, 9.859], [4.195, 2.248, 6.308], [9.213, 5.822, 5.723], [9.158, 5.789, 7.35], [1.726, 2.184, 13.742], [9.852, 1.128, 5.875], [1.46, 4.445, 17.935], [2.082, 3.804, 11.212], [8.248, 0.815, 6.048], [3.086, 7.684, 8.063], [8.273, 8.459, 6.029], [10.147, 2.132, 8.151], [2.303, 6.546, 11.71], [4.438, 3.287, 9.322], [3.798, 1.894, 8.868], [9.893, 0.809, 11.978], [1.682, 8.043, 11.864], [2.827, 10.542, 11.93], [8.836, 1.806, 22.895], [4.913, 10.642, 23.596], [4.625, 7.117, 20.961], [3.639, 3.5, 24.794], [5.112, 6.963, 23.284], [7.78, 2.65, 20.478], [9.152, 8.629, 22.417], [4.013, 5.108, 20.609], [7.209, 10.583, 19.873], [9.835, 5.866, 20.501], [5.39, 6.663, 15.047], [2.532, 8.525, 24.54], [9.9, 9.509, 17.799], [0.744, 5.176, 23.101], [5.006, 3.43, 23.253], [7.466, 1.763, 24.432], [0.075, 7.172, 23.083], [9.913, 10.604, 20.846], [9.638, 3.073, 16.131], [5.912, 1.594, 20.491], [2.292, 5.178, 24.403], [3.093, 10.48, 24.989], [8.586, 4.597, 22.573], [6.808, 7.744, 22.207], [10.174, 3.374, 23.36], [2.15, 1.591, 20.805], [5.711, 8.911, 24.085], [6.561, 6.75, 24.781], [3.498, 5.083, 22.758], [6.026, 5.148, 22.876], [1.96, 6.072, 15.891], [8.426, 10.284, 24.394], [0.838, 9.12, 23.631], [0.794, 4.443, 19.922], [6.682, 3.17, 15.293], [3.642, 9.56, 17.679], [8.194, 4.644, 20.512], [7.687, 8.384, 23.955], [4.158, 3.394, 16.27], [8.835, 3.433, 24.913], [5.305, 8.937, 18.758], [1.161, 3.508, 24.966], [1.262, 6.934, 24.844], [0.816, 1.517, 23.425], [5.306, 10.26, 21.547], [6.313, 8.826, 20.535], [3.535, 1.025, 17.348], [1.015, 7.714, 21.419], [9.923, 10.613, 22.832], [3.566, 8.553, 22.882], [2.21, 10.186, 21.147], [9.474, 1.671, 19.634], [5.85, 0.82, 25.171], [2.422, 6.403, 17.952], [5.196, 3.516, 21.111], [0.354, 3.037, 21.352], [4.894, 9.476, 16.119], [2.775, 8.33, 20.946], [0.568, 4.469, 16.12], [7.06, 5.198, 18.987], [7.598, 5.076, 24.279], [2.723, 3.562, 20.159], [6.129, 1.701, 22.867], [2.564, 8.422, 18.994], [7.221, 10.661, 15.324], [6.36, 3.515, 24.762], [8.991, 6.809, 24.291], [3.516, 1.703, 22.918], [3.717, 6.791, 24.802], [3.888, 2.865, 18.178], [2.391, 1.899, 24.564], [3.937, 1.395, 19.876], [5.3, 6.04, 10.534], [9.494, 3.781, 19.106], [3.888, 7.407, 17.107], [8.523, 1.938, 14.598], [2.201, 6.011, 20.043], [5.997, 6.846, 17.747], [7.583, 9.939, 17.578], [4.843, 1.249, 15.429], [5.045, 1.614, 12.999], [6.156, 5.048, 12.336], [8.534, 1.434, 17.921], [8.447, 6.91, 13.916], [0.972, 1.75, 19.226], [4.23, 5.156, 18.566], [6.851, 1.959, 11.559], [8.256, 5.458, 12.101], [1.885, 9.101, 16.481], [7.68, 7.996, 19.25], [7.696, 7.765, 16.275], [5.807, 2.397, 18.45], [9.865, 8.24, 19.871], [10.18, 8.14, 15.515], [0.509, 7.261, 17.932], [0.3, 10.127, 11.378], [8.272, 3.315, 12.687], [7.69, 3.486, 17.45], [6.626, 8.612, 14.248], [5.08, 4.592, 14.376], [8.466, 0.435, 12.592], [3.322, 7.783, 14.938]]}, "notes_on_the_results": {"known_limit": "Where our DFT code holds a lanthanide's 4f shell in the core, it uses pslibrary's PAW files with an added f projector. That projector was set by agreement with VASP, so a repeat in VASP isn't wholly independent. "}, "run_times": ["melt and quench of 2 cells with the learned potential PET-MAD, 64 runs (174 atoms): 4,081 to 6,000 s each on 4 vCPUs (AMD EPYC).", "r²SCAN relaxation in our DFT code, 128 runs (174 atoms): 169 to 997 s each on 16 vCPUs (AMD EPYC, Intel Xeon).", "HSE06 single point in our DFT code, 4 runs (174 atoms): 548 to 1,548 s each on 16 vCPUs (AMD EPYC, Intel Xeon)."]}